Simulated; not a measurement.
{"formula": "Sc2Se3", "space_group": "C2/m", "property": "point defect", "of": {"defect": "Dy on Sc's site", "site": ["Sc", "2d", 0, 0.5, 0.5]}, "method": {"name": "r²SCAN supercell at one k-point, searched from several starting structures in PBEsol, corrected for its size, and set against HSE06's band edges, with the 4f electrons of Dy held in the core, as many as Dy³⁺ has", "program": "VASP 6.6.1, with our DFT code for the band edges and the permittivity, and pydefect 0.10.1 for the correction", "known_error": "This sort of defect wasn't checked systematically, but donors' levels deeper than 0.1 eV were 0.4 eV from measured ones on average, and anion vacancies' 0.6 eV; any level at which the 4f shell of Dy gains or loses an electron is missing, and so is any charge that needs one; formation energies were 0.5 eV off for Schottky and Frenkel pairs, nearly all in halides, and a like calculation of neutral oxygen vacancies was 0.8 eV off."}, "notes": ["The 4f electrons of Dy are held in the core, so any band edge, level or trapping that they would bring is left out.", "An electron that might trap itself beside it wasn't sought. Only the nearest neighbours are listed, so longer bonds may be left out."], "caution": "Some of these results are doubtful; see the notes after them.", "structure": {"cell": {"a": 6.67, "b": 11.542, "c": 6.666, "beta": 109.55}, "sites": [["Sc", "2a", 0, 0, 0], ["Sc", "2d", 0, 0.5, 0.5], ["Sc", "4g", 0, 0.3339, 0], ["Se", "4i", 0.2565, 0, 0.7514], ["Se", "8j", 0.2487, 0.3362, 0.7553]], "relaxed_in": "r²SCAN", "starting_structure": "a calculated one from the Alexandria database"}, "values": {"host_band_gap_eV": 1.4, "stable_charges": [0], "transition_levels": [], "formation_energy_with_fermi_level_at_valence_band_top_eV": {"0": 0.06}, "formation_energy_with_fermi_level_in_mid_gap_eV": 0.06, "growth_for_these_energies": {"favours_the_defect": "most", "chemical_potentials_from_elements_at_0_K_eV": {"Dy": -2.51, "Sc": -1.93}, "in_equilibrium_with": ["solid Dy₂Se₃ (structure by analogy)"]}}, "ground_state": {"method": "r²SCAN", "program": "our DFT code", "energy_above_hull_meV_per_atom": 0, "magnetic_order": "none"}, "notes_on_the_results": {"notes": ["Charges from +2 to −2 were calculated, in a supercell of 50 atoms whose images lie 10.9 Å apart. There, at one mean-value k-point, away from Γ, VASP relaxed 17 defect structures with PBEsol, and then, with r²SCAN, the best at each charge that the defect held. A relaxation stops, often at its first step in the second functional, once it is predicted to gain under 4 meV more in the first or 8 meV in the second, and that gain is counted. One that runs out of steps may have up to 50 meV left. The size correction (after Kumagai and Oba) uses a static permittivity of 22 to 24 by axis. Of three sites it is on the one that is lowest at a charge of 0, by 0.18 and 0.19 eV in PBEsol. Its other charges were started only there, and on another site its levels may differ.", "Aligned by the mean electrostatic potential, HSE06's valence-band top lies 0.20 eV below r²SCAN's, and its conduction-band bottom 0.27 eV above r²SCAN's, whose gap is 0.94 eV with the supercell's settings. Unless it is said below, a deep level stays put while those edges move, so its depth changes by that edge's shift.", "The defect is neutral at every Fermi level, with no level in the gap.", "At a charge of 0, it has 6 Se at 2.77 to 2.80 Å, where Sc had 6 Se at 2.70 Å.", "Another form of this crystal is 2 meV per atom lower, so this one may be unstable to a distortion that this supercell can't hold.", "The remaining notes are on the crystal's structure and ground state.", "At its size, the gap in r²SCAN is typically 20 to 40% too narrow, by our tests, and can be under half the real one."]}, "run_times": {"this_property": ["Our DFT code, r²SCAN single point (10 atoms, 36 k-points): 6 s on 4 vCPUs (AMD EPYC).", "Our DFT code, HSE06 single point (10 atoms, 4×4×4 k-mesh): 45 s on 16 vCPUs (AMD EPYC).", "Our DFT code, r²SCAN single point with band energies (10 atoms, 84 k-points, bands at 4 k-points): 13 s on 4 vCPUs (AMD EPYC).", "Our DFT code, r²SCAN DFPT Γ-point phonons, permittivity and Born charges with their ground state (10 atoms, 4×4×4 k-mesh, 6×6×6 k-mesh for the density and further k-points of its own for the field's response): 92 s on 16 vCPUs (AMD EPYC).", "pydefect, finite-size charge corrections, 12 runs: 2 to 3 s each on 4 vCPUs (AMD EPYC), summing to 31 s.", "Its runs, timed or not, include those on the perfect crystal, and any on an element, but not those behind its hull of competing phases."]}}